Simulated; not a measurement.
{"formula": "Mn3Sb4(N2H4)2(OH)2S8", "space_group": "P-1", "property": "surface energy and band edges", "of": {"face": "(0 1 0)", "termination": "Mn, with HS at 0.60 Å beneath it as cut"}, "method": {"name": "r²SCAN+rVV10 on a slab, with HSE06 for the band edges that are marked so", "program": "dft", "known_error": "Magnets with a gap are untested, and on ten faces of other crystals ionisation energies were on average 0.8 eV too low in r²SCAN and 0.4 eV off in HSE06, and up to 1.7 and 1.1 too low."}, "notes": ["The slab was started in the crystal's magnetic order, and no other was tried at the face.", "Layers, chains or molecules can stay where the learned potential left them, with forces under the limit, so the outer atoms' moves are unsure.", "The moments are sizes, for each element's outermost atoms, however deep those lie. Each is within a sphere whose radius is about 0.4 of its atom's shortest bond, so a change in that bond at the face changes the value by that alone.", "The cut breaks 5.4 Mn–S (2.58 to 2.59 Å), 2.7 Mn–O (2.17 Å) and 2.7 Sb–S (2.90 Å) bonds per nm², for the two new faces together.", "The slab's atoms weren't shaken in DFT, so any distortion that orders the orbitals at the face may have been missed. In our tests with a U on six faces whose ions have a choice of orbitals, shaking lowered two surface energies, by 12 and 23%.", "The slab is bare and stoichiometric. A learned potential (PET-OMat) chose its cut and starting positions, from which r²SCAN+rVV10 relaxed it, with its middle held. A reconstruction may have been missed.", "The values leave out spin–orbit coupling.", "The remaining notes are on the crystal's structure and ground state.", "Without a U, the gap in r²SCAN+rVV10 of a compound with moments on an open d shell can be several times too narrow.", "r²SCAN+rVV10 can choose the wrong magnetic order, or give one to a crystal that really has none."], "caution": "Some of these results are doubtful; see the notes after them.", "values": {"surface_energy_J_per_m2": 0.55, "ionisation_energy_eV": 4.98, "electron_affinity_eV": 3.85, "ionisation_energy_hse06_eV": 5.76, "electron_affinity_hse06_eV": 3.63, "gap_at_face_eV": 1.14, "tensile_surface_stress_averaged_over_directions_N_per_m": -1.1, "outer_atoms_move_out_from_slab_middle_A": {"Mn": -2.06}, "moment_within_spheres_of_topmost_atoms_μB": {"Mn": 3.73}, "their_moment_within_spheres_in_the_crystal_μB": {"Mn": 4.08}}, "structure": {"cell": {"a": 6.058, "b": 6.287, "c": 12.287, "alpha": 80.98, "beta": 90.21, "gamma": 82.8}, "sites": [["Mn", "1a", 0, 0, 0], ["Mn", "2i", 0.0584, 0.4711, 0.1297], ["Sb", "2i", 0.1604, 0.2267, 0.4603], ["Sb", "2i", 0.3616, 0.7349, 0.3012], ["O", "2i", 0.1343, 0.2992, 0.9957], ["N", "2i", 0.1995, 0.9309, 0.8525], ["N", "2i", 0.2423, 0.7044, 0.8408], ["H", "2i", 0.1139, 0.0085, 0.7827], ["H", "2i", 0.3142, 0.6947, 0.7661], ["H", "2i", 0.2916, 0.2787, 0.9777], ["H", "2i", 0.3476, 0.9939, 0.8523], ["H", "2i", 0.3606, 0.6325, 0.899], ["S", "2i", 0.0094, 0.3798, 0.6865], ["S", "2i", 0.2325, 0.8236, 0.5526], ["S", "2i", 0.2702, 0.1354, 0.2717], ["S", "2i", 0.3565, 0.7327, 0.1016]], "relaxed_in": "r²SCAN+rVV10", "starting_structure": "a calculated one from the Materials Cloud three-dimensional crystals database, as copied in the data set Massive Atomic Diversity", "slab": {"atoms": 186, "thickness_A": 18.5, "surface_cell": {"a": 12.12, "b": 13.72, "gamma": 63.6}}}, "ground_state": {"method": "r²SCAN+rVV10", "program": "dft", "energy_above_hull_meV_per_atom": 72, "magnetic_order": "antiferromagnetic"}, "notes_on_the_results": {"notes": ["Relaxing moves Mn atoms by up to 2.2 Å, so the values are of a face that has rearranged, and may no longer end as it was cut."]}, "run_times": {"this_property": ["The learned potential PET-OMat, first guess at the structure, which DFT may not use (62 atoms): 18 s on 4 vCPUs (AMD EPYC).", "The learned potential PET-OMat, screening and relaxations of candidate slabs, 5 runs: from 9 s (at most 96 atoms) to 26 min (at most 200 atoms, 11 faces) on 16 vCPUs, summing to 41 min.", "r²SCAN+rVV10 relaxation in a fixed cell, 6 runs (spin-polarised, cell with vacuum): from 53 s (62 atoms, 6 k-points, 8 steps) to 9.6 min (186 atoms, 4 k-points, 10 steps) on 16 vCPUs, summing to 26 min.", "r²SCAN+rVV10 single point, 12 runs (spin-polarised): from 16 s (62 atoms, 2 k-points, cell with vacuum) to 2.8 min (186 atoms, 4 k-points, cell with vacuum) on 16 vCPUs, summing to 13 min.", "r²SCAN+rVV10 single point with band energies, 4 runs (spin-polarised): from 20 s (62 atoms, 12 k-points, bands at 1 k-point) to 12 min (186 atoms, 4 k-points, bands at 14 k-points, cell with vacuum) on 16 vCPUs, summing to 20 min.", "HSE06 single point with band energies (62 atoms, 8 k-points, bands at 2 k-points, spin-polarised): 2.6 min on 32 vCPUs (Intel Xeon).", "HSE06 single point, 3 runs (spin-polarised, cell with vacuum): from 83 s (62 atoms, 2 k-points) to 4.1 min (124 atoms, 2 k-points) on 16 vCPUs (AMD EPYC), summing to 7.7 min.", "Together these used 30 vCPU-hours.", "These runs were for 3 cuts of its faces together."]}}